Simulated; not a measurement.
{"formula": "C14H16N14Zn", "space_group": "C2/m", "property": "spin–orbit splittings at the band edges", "method": {"name": "r²SCAN with spin–orbit coupling", "program": "dft", "known_error": "In our tests on 11 semiconductors with no atom heavier than tellurium, r²SCAN's split-off energies were typically 5% under the measured ones (in Carrier and Wei, arXiv:cond-mat/0403409), while its gaps are usually too narrow, and its spin splittings have had only one test against measurement (Sakano et al., arXiv:1205.3005)."}, "notes": ["The bands, and so the gap, were made self-consistent with spin–orbit coupling, with no atom moved.", "The crystal has an inversion, which with time reversal keeps every level twofold, so no band's spins are split.", "Coordinates of k are in the reciprocal axes of the conventional cell.", "The remaining notes are on the crystal's structure and ground state.", "r²SCAN makes azides too stable beside N₂. So an azide can seem stable though the real one would release energy by giving off N₂.", "The gap in r²SCAN+rVV10 is typically 20 to 30% too narrow, by our tests."], "structure": {"cell": {"a": 16.014, "b": 9.037, "c": 6.915, "beta": 109.72}, "sites": [["Zn", "2a", 0, 0, 0], ["C", "4i", 0.2841, 0, 0.9599], ["C", "8j", 0.0943, 0.192, 0.7516], ["C", "8j", 0.1243, 0.2786, 0.0586], ["C", "8j", 0.1466, 0.3131, 0.7639], ["N", "4i", 0.0783, 0, 0.3205], ["N", "4i", 0.1566, 0, 0.3883], ["N", "4i", 0.234, 0, 0.4602], ["N", "8j", 0.0812, 0.171, 0.9364], ["N", "8j", 0.1651, 0.3674, 0.9599], ["H", "4i", 0.2252, 0, 1.005], ["H", "4i", 0.265, 0, 0.7928], ["H", "8j", 0.0658, 0.1196, 0.6225], ["H", "8j", 0.1286, 0.2956, 0.2162], ["H", "8j", 0.174, 0.3641, 0.6572]], "relaxed_in": "r²SCAN+rVV10", "starting_structure": "a measured one from the Crystallography Open Database"}, "values": {"r²SCAN_gap_without_the_coupling_eV": 3.8, "r²SCAN_gap_with_the_coupling_eV": 3.79, "valence_top_at": "near k = (0.24, 0.03, 0.15)", "conduction_bottom_at": "Γ", "valence_spin_splitting_meV": 0, "valence_spin_splitting_coefficient_α_eV_Å": 0, "conduction_spin_splitting_meV": 0, "conduction_spin_splitting_coefficient_α_eV_Å": 0}, "ground_state": {"method": "r²SCAN+rVV10", "program": "dft", "energy_above_hull_meV_per_atom": 251, "magnetic_order": "none"}, "notes_on_the_results": {"notes": ["Without the coupling, neither edge is a threefold level that lies clear of the other bands, so no split-off energy is given."]}, "run_times": {"this_property": ["r²SCAN single point, 2 runs (45 atoms): 8 s (24 k-points) and 10 s (80 k-points) on 16 vCPUs (AMD EPYC).", "r²SCAN single point with band energies, 2 runs (45 atoms, 24 k-points): 9 s (bands at 15 k-points) and 13 s (bands at 65 k-points) on 16 vCPUs (AMD EPYC).", "r²SCAN+SOC single point with band energies (45 atoms, 24 k-points, with a search for the band edges over many further k-points): 28 s on 16 vCPUs (AMD EPYC).", "Together these used 18 vCPU-minutes."]}}